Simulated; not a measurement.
{"formula": "Fe4Ni5Pt4", "space_group": "I4/m", "property": "band gap", "method": {"name": "HSE06, without phonons or spin–orbit coupling", "program": "dft", "known_error": "In our tests HSE06 closed several narrow gaps, of up to 0.3 eV, and an optical one of 0.75 eV. A zero can also be false where the real crystal has a lower symmetry."}, "notes": ["The remaining notes are on the crystal's structure and ground state.", "r²SCAN puts the magnetic metals Cr, Fe and Co too low in energy beside many of their compounds, so one that has been made can seem unstable, most of all where that element is among its competing phases.", "r²SCAN can give a metal moments that are too large, or that the real one lacks, and can choose the wrong order."], "structure": {"cell": {"a": 9.427, "c": 3.713}, "sites": [["Fe", "8h", 0.139, 0.2217, 0], ["Ni", "2a", 0, 0, 0], ["Ni", "8h", 0.319, 0.4555, 0], ["Pt", "8h", 0.0909, 0.6273, 0]], "relaxed_in": "r²SCAN", "starting_structure": "a calculated one from the Alexandria database"}, "values": {"band_gap_eV": 0.0}, "ground_state": {"method": "r²SCAN", "program": "dft", "energy_above_hull_meV_per_atom": 60, "band_gap_eV": 0.0, "band_gap_with_spin_orbit_eV": 0.0, "magnetic_order": "ferromagnetic"}, "notes_on_the_results": {"notes": ["Neither spin has a gap at the Fermi level in HSE06."]}, "run_times": {"this_property": ["HSE06 single point with band energies (13 atoms, 81 k-points, bands at 14 k-points, spin-polarised): 58 s on 16 vCPUs (AMD EPYC).", "HSE06 single point (13 atoms, 81 k-points, spin-polarised): 40 s on 16 vCPUs (AMD EPYC).", "Together these used 26 vCPU-minutes."]}}